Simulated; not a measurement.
{"formula": "SnGeTe2", "space_group": "R3m", "property": "point defect", "of": {"defect": "F on Te's site", "site": ["Te", "3a", 0, 0, 0.7841]}, "method": {"name": "HSE06 supercell at one k-point, with the atoms held where r²SCAN+rVV10 left them after a search in PBEsol, and corrected for its size", "program": "VASP 6.6.1, with our DFT code for the band gap and the permittivities, our DFT code for the step to the valence-band top, and pydefect 0.10.1 for the correction", "known_error": "Twenty donors' levels were 0.13 eV from measured ones on average, but the eight deeper than 0.1 eV were 0.3 off and the worst 1.2. Any check of this hybrid's levels against measurement, here or in the notes, used r²SCAN's step from the supercell's highest filled level to the valence-band top. None was repeated with the hybrid's own step, which is used here. That step is calculated in our DFT code, and is taken to be the same in VASP. At its one k-point the perfect supercell has relaxed to a structure that differs by 0.06 Å (root mean square) from the crystal's own cell. The band edges are that cell's, and the supercell's may differ, so the levels' places in the gap are less sure."}, "notes": ["Only the nearest neighbours are listed, so longer bonds may be left out.", "The remaining notes are on the crystal's structure and ground state.", "With spin–orbit coupling a gap in r²SCAN+rVV10 is usually too narrow, so it needn't be nearer the real one than the gap without."], "caution": "Some of these results are doubtful; see the notes after them.", "values": {"host_band_gap_eV": 0.28, "stable_charges": [1, -1], "further_charges_may_be_stable": true, "transition_levels": [{"charges": "+1/-1", "above_valence_band_eV": 0.02, "below_conduction_band_eV": 0.26}]}, "structure": {"cell": {"a": 4.184, "c": 24.708}, "sites": [["Sn", "3a", 0, 0, 0], ["Ge", "3a", 0, 0, 0.1752], ["Te", "3a", 0, 0, 0.5974], ["Te", "3a", 0, 0, 0.7841]], "relaxed_in": "r²SCAN+rVV10", "starting_structure": "a calculated one from the Alexandria database"}, "ground_state": {"method": "r²SCAN+rVV10", "program": "our DFT code", "energy_above_hull_meV_per_atom": 63, "magnetic_order": "none"}, "notes_on_the_results": {"notes": ["Charges from +1 to −1 were calculated, in a supercell of 48 atoms whose images lie 12.0 Å apart. There, at one mean-value k-point, away from Γ, VASP relaxed ten defect structures with PBEsol, and then, with r²SCAN+rVV10, the best at each charge that the defect held. A relaxation stops, often at its first step in the second functional, once it is predicted to gain under 4 meV more in the first or 8 meV in the second, and that gain is counted. One that runs out of steps may have up to 50 meV left. The size correction (after Kumagai and Oba) uses a static permittivity of 23 to 30 by axis. Of two sites it is on the one that is lowest at a charge of +1, by 0.23 eV in PBEsol. Its other charges were started only there, and on another site its levels may differ.", "VASP then ran HSE06 on two of the defect's structures and on the perfect cell, with the atoms held. Those are the states that were stable in r²SCAN or might become so, and the hybrid hasn't tested any other charge. The valence-band top is the perfect cell's highest level, moved by HSE06's own step from its k-point to the true top, and the gap of 0.3 eV is HSE06's by our DFT code. Spin–orbit coupling is left out, and may narrow that gap by up to a few tenths of an eV. The step from the perfect cell's highest filled level to the valence-band top is 0.33 eV, by two HSE06 runs in our DFT code on r²SCAN+rVV10's structures: the perfect supercell at its one k-point, and the crystal's own cell on a k-mesh. Having only one k-point shifts that level, usually downwards through the exact exchange, and counting the step from it cancels that error.", "As the Fermi level rises through the gap, the defect's charge goes from +1 to −1. (+1/−1) lies 0.02 eV above the valence-band top and 0.26 eV below the conduction-band bottom. It takes more than one electron at once, but there the charge 0 lies 0.02 eV higher by a hydrogen-like estimate, so near that a negative U isn't shown.", "Counting from the valence-band top, the study from r²SCAN+rVV10's energies, in the same gap, has (+1/−1) at 0.05 eV.", "At a charge of +1, it has 1 Ge at 1.88 Å, where Te had 3 Ge at 2.81 Å (of which 2 Ge are now 3.92 Å away), and lies 1.3 Å off the site, and one Ge atom has moved 1.0 Å towards the defect's site. At a charge of −1, it has 1 Ge at 1.87 Å, where Te had 3 Ge at 2.81 Å (of which 2 Ge are now 3.66 Å away), and lies 0.9 Å off the site, and one Ge atom has moved 0.7 Å towards the defect's site.", "The level (+1/−1) lies so near the valence-band top that the charge +1 may not be stable.", "The remaining notes are on the crystal's structure and ground state.", "Another structure of this formula, one from Alexandria in space group R-3m, lies 27 meV per atom below the crystal.", "In r²SCAN+rVV10, a gap as narrow as this crystal's is often half the real one, or less."]}, "run_times": {"this_property": ["Our DFT code, r²SCAN single point, 2 runs (4 atoms): 3 s (100 k-points) and 6 s (392 k-points) on 4 vCPUs (AMD EPYC).", "Our DFT code, r²SCAN single point with band energies, 6 runs (4 atoms): from 4 s (242 k-points, bands at 9 k-points) to 9 s (242 k-points, bands at 151 k-points) on 4 vCPUs (AMD EPYC), summing to 40 s.", "Our DFT code, HSE06 single point with band energies (4 atoms, 196 k-points, bands at 7 k-points): 1.7 min on 16 vCPUs (AMD EPYC).", "Our DFT code, r²SCAN DFPT Γ-point phonons, permittivity and Born charges with their ground state (4 atoms, 242 k-points, 1,024-point k-mesh for the density and further k-points of its own for the field's response): 35 s on 16 vCPUs (AMD EPYC).", "pydefect, finite-size charge corrections, 11 runs: 2 to 3 s each on 4 vCPUs, summing to 29 s.", "Our DFT code, HSE06 single point of the perfect supercell for the step to the valence-band top (48 atoms, 1 k-point): 23 s on 16 vCPUs (Intel Xeon).", "Our DFT code, HSE06 single point with band edges for the step to the valence-band top (4 atoms, 147 k-points): 18 s on 16 vCPUs (Intel Xeon).", "Its runs, timed or not, include those on the perfect crystal, and the semilocal search for the defect's structures."]}}